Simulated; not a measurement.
{"material": "amorphous SiO₂/largely crystalline HfO₂ with an oxide layer of 75% Mg and 25% B", "family": "dipole layers between amorphous silica and largely crystalline hafnia", "design": {"dopant": "Mg", "codopant": "B", "share": 25}, "added_cations_1e14_per_cm2": {"B": 1.81, "Mg": 5.44}, "method": "Learned potentials made this structure. NEP89 quenched the two films, and PET-MAD relaxed them, and then, with every mass set to 25 u, melted the middle of the stack at 5000 K, held it at 3200 K for 4.5 ps, cooled it to 1400 K in 9 ps and then to 100 K, and relaxed it. r²SCAN at 500 eV (PAW, Γ point, dipole correction) then relaxed it for up to 12 steps, towards 0.12 eV/Å. Atoms tagged 0 stayed where the potentials put them, and those tagged 2 moved as one body. The undoped stacks' and crystalline oxides' values were calculated beforehand in the DFT code, with the same PAW files. A threshold shift is the vacuum step of a blank, which is the same stack with a layer of HfO₂, less this stack's.", "check_against_measurements": "This method missed its check: for six elements, differences between mean shifts were 0.32 V off, where 0.25 was allowed and predicting no change gives 0.44. That supports a large change's direction, and not its size. The other quantities are unchecked.", "limits": "There is no silicon channel, gate metal or fixed charge, and the layer was put at the interface by hand. The potentials have no explicit long-range electrostatics. PET-MAD's energies favour large dipoles more than r²SCAN's do, so it probably exaggerates differences between layers. The slab's free faces can set its gap. The melt's height is fixed by an assumed volume for each oxide, which the added thickness mostly repeats.", "note": "This is one small glass. Its step scatters from glass to glass by 0.6 to 1.2 V, depending on the layer, so only the mean of many is a prediction. A state's shares are as the DFT code divides it among the atoms, and another division would give other shares.", "zero_of_the_shifts": "The blank only adds HfO₂ to HfO₂, which should shift nothing, yet its vacuum step lies 0.26 ± 0.05 V from that of the stack with no layer, for an unknown cause. So the zero of these shifts is unsure by about that much, and those from the blank were mostly more negative than the measured ones. This layer's mean shift is negative from the blank and positive from the stack with no layer, so the calculation doesn't show which way it moves a threshold.", "threshold_shift_of_all_cells_V": {"mean": -0.248, "standard_error": 0.075, "cells": 127, "mean_from_the_stack_with_no_layer": 0.017}, "r2SCAN": {"vacuum_step_hafnia_less_silica_eV": -0.864, "slab_gap_eV": 4.502, "highest_filled_state_shares": {"O": 0.95, "Si": 0.0, "Hf": 0.05, "Mg": 0.0, "B": 0.0}, "lowest_empty_state_shares": {"O": 0.39, "Si": 0.0, "Hf": 0.6, "Mg": 0.0, "B": 0.0}, "threshold_shift_V": -0.695, "largest_force_left_eV_per_angstrom": 0.073, "dopants": {"B": {"effective_coordination_number": 3.47, "oxygen_bond_angstrom": 1.421, "share_of_its_oxygens_on_Si": 0.17, "share_of_its_oxygens_on_Hf": 0.67}, "Mg": {"effective_coordination_number": 4.07, "oxygen_bond_angstrom": 2.008, "share_of_its_oxygens_on_Si": 0.48, "share_of_its_oxygens_on_Hf": 0.52}}, "Si_O_Si_bridges": 43, "oxygens_on_one_Si": 10, "O_O_bonds": 0}, "structure_from_the_learned_potentials": {"cell_angstrom": [10.5, 10.5, 28.0], "elements": "O O Si O O O O Si Si O O Si O O O Si O O Si Si Si O O Si O O O Si O O Si Si O O O O O Si Si O O O Si Si O O Si O O Si O O O O O O O O O Si O Si Si O O O O Si Si O O Si O Hf O Hf O Hf Hf O O Hf Hf O O O O Hf O O O O O O O Hf O Hf O Hf O Hf O O Hf O O Hf O O O Hf O Hf O O O O O Hf O O O Hf O O O O Hf Hf O Hf Hf Hf O O O Hf O O O O O Hf Mg O O O O Mg Mg O Mg Mg O B B Mg O O O", "tags": "01110100010100111001001000001100110001001010111011101010000110101111011111221112112122221122211211111212211122222222111112111212122112122221122211111111111111111", "positions_angstrom": [[2.293, 9.936, 7.145], [7.884, 0.297, 9.919], [5.485, 7.361, 11.858], [3.932, 7.498, 12.383], [10.026, 10.475, 7.35], [1.021, 1.978, 15.71], [7.614, 9.796, 6.041], [3.198, 8.731, 6.551], [0.568, 2.601, 8.618], [4.443, 10.035, 13.973], [9.346, 1.275, 5.253], [4.458, 1.133, 14.114], [1.461, 1.271, 8.626], [9.196, 4.045, 5.385], [5.901, 3.266, 11.857], [6.838, 6.524, 9.574], [8.754, 6.608, 14.501], [6.15, 9.936, 8.197], [1.002, 10.329, 8.045], [6.713, 4.67, 11.902], [3.392, 6.002, 7.427], [3.493, 7.612, 7.703], [7.852, 4.406, 13.05], [0.441, 7.893, 5.75], [5.853, 1.203, 6.235], [0.282, 7.858, 7.392], [1.754, 5.787, 7.493], [6.083, 5.442, 6.692], [8.025, 7.545, 9.697], [5.435, 0.76, 10.715], [0.398, 6.431, 8.202], [9.341, 2.633, 6.174], [7.154, 5.134, 10.434], [3.826, 2.827, 10.233], [2.081, 8.043, 5.478], [0.166, 2.857, 7.076], [4.703, 9.292, 6.069], [3.059, 4.146, 9.711], [6.062, 10.117, 6.58], [10.09, 9.16, 5.169], [4.024, 1.77, 12.674], [6.029, 2.026, 8.696], [2.988, 6.086, 12.324], [9.2, 10.286, 5.945], [0.92, 9.415, 9.394], [1.526, 3.741, 9.305], [0.681, 9.594, 10.993], [9.614, 5.577, 7.607], [10.069, 0.26, 11.193], [4.792, 2.154, 11.325], [9.741, 2.347, 9.551], [6.267, 6.156, 8.135], [3.362, 5.333, 13.687], [4.55, 5.86, 6.226], [1.927, 9.604, 11.911], [10.116, 6.56, 5.238], [7.469, 5.895, 5.919], [5.995, 3.833, 6.696], [8.076, 2.392, 7.154], [6.346, 0.58, 9.372], [6.539, 8.49, 12.314], [9.087, 5.544, 6.03], [9.026, 1.367, 10.638], [3.85, 4.76, 8.397], [9.685, 5.773, 12.152], [3.141, 5.216, 10.954], [5.482, 7.15, 10.281], [0.17, 6.762, 11.373], [6.465, 2.39, 7.178], [8.306, 2.022, 11.846], [0.451, 6.413, 9.808], [9.141, 5.308, 13.631], [9.865, 1.546, 17.902], [8.299, 0.267, 18.698], [4.596, 0.563, 20.821], [8.088, 1.824, 22.4], [1.516, 6.729, 12.27], [0.977, 5.546, 18.57], [6.643, 2.669, 16.349], [6.334, 2.976, 22.829], [2.685, 1.759, 18.455], [4.791, 5.634, 15.082], [9.834, 4.41, 21.298], [8.307, 9.058, 17.687], [4.596, 5.812, 20.816], [9.841, 0.534, 22.774], [1.085, 0.568, 20.817], [4.59, 7.072, 22.397], [5.864, 5.905, 12.591], [1.641, 10.476, 14.684], [9.844, 8.225, 22.827], [8.092, 8.54, 21.014], [4.593, 8.539, 21.009], [6.294, 10.001, 19.122], [4.028, 5.056, 16.815], [4.589, 1.825, 22.4], [6.139, 4.251, 15.193], [4.418, 5.801, 18.678], [4.838, 7.661, 18.167], [4.474, 0.741, 18.625], [5.214, 7.538, 15.439], [1.086, 1.825, 22.399], [9.908, 6.521, 17.561], [1.085, 3.292, 21.008], [1.088, 7.076, 22.394], [4.583, 9.974, 17.042], [10.187, 9.241, 15.544], [10.024, 3.165, 16.203], [6.345, 0.534, 22.772], [4.588, 3.286, 21.005], [2.838, 5.783, 22.76], [9.841, 9.662, 21.301], [8.084, 5.818, 20.817], [2.837, 4.406, 21.295], [8.086, 3.291, 21.01], [1.08, 5.816, 20.814], [8.522, 2.072, 15.175], [2.849, 4.559, 19.18], [7.307, 6.828, 17.225], [8.992, 7.686, 16.166], [6.238, 4.885, 19.092], [2.838, 8.222, 22.826], [2.888, 9.791, 19.128], [6.307, 8.723, 17.203], [7.419, 9.079, 15.402], [6.339, 5.783, 22.773], [10.02, 9.873, 19.294], [6.338, 8.224, 22.831], [3.019, 8.592, 17.357], [6.344, 9.658, 21.303], [8.096, 0.567, 20.819], [1.032, 0.616, 18.642], [8.105, 5.417, 18.455], [6.337, 4.409, 21.3], [7.294, 0.866, 17.083], [9.836, 2.976, 22.827], [2.838, 0.533, 22.768], [8.09, 7.072, 22.401], [2.837, 2.974, 22.825], [2.395, 6.966, 18.297], [2.07, 8.347, 15.507], [1.091, 8.542, 21.003], [9.835, 5.784, 22.77], [2.842, 9.658, 21.3], [8.176, 8.909, 10.991], [3.28, 1.694, 15.14], [5.939, 1.65, 14.564], [5.094, 2.395, 17.62], [1.416, 9.927, 17.063], [2.723, 9.129, 13.572], [5.973, 8.88, 14.175], [10.123, 8.309, 11.411], [7.543, 2.443, 13.493], [2.993, 3.366, 17.386], [9.795, 4.59, 19.262], [1.116, 9.469, 15.674], [1.969, 1.223, 15.154], [8.628, 0.15, 15.689], [1.086, 4.162, 17.174], [8.186, 3.865, 17.171], [10.007, 4.34, 14.567]]}, "structure_after_r2SCAN": {"cell_angstrom": [10.5, 10.5, 28.0], "elements": "O O Si O O O O Si Si O O Si O O O Si O O Si Si Si O O Si O O O Si O O Si Si O O O O O Si Si O O O Si Si O O Si O O Si O O O O O O O O O Si O Si Si O O O O Si Si O O Si O Hf O Hf O Hf Hf O O Hf Hf O O O O Hf O O O O O O O Hf O Hf O Hf O Hf O O Hf O O Hf O O O Hf O Hf O O O O O Hf O O O Hf O O O O Hf Hf O Hf Hf Hf O O O Hf O O O O O Hf Mg O O O O Mg Mg O Mg Mg O B B Mg O O O", "tags": "01110100010100111001001000001100110001001010111011101010000110101111011111221112112122221122211211111212211122222222111112111212122112122221122211111111111111111", "positions_angstrom": [[2.293, 9.936, 7.145], [7.876, 0.288, 9.906], [5.397, 7.352, 11.796], [3.849, 7.477, 12.321], [10.026, 10.475, 7.35], [0.831, 1.953, 15.505], [7.614, 9.796, 6.041], [3.198, 8.731, 6.551], [0.568, 2.601, 8.618], [4.304, 10.036, 13.853], [9.346, 1.275, 5.253], [4.309, 1.128, 14.013], [1.461, 1.271, 8.626], [9.196, 4.045, 5.385], [5.822, 3.246, 11.802], [6.808, 6.534, 9.569], [8.59, 6.631, 14.339], [6.15, 9.936, 8.197], [1.002, 10.329, 8.045], [6.622, 4.659, 11.838], [3.392, 6.002, 7.427], [3.493, 7.612, 7.703], [7.776, 4.399, 12.949], [0.441, 7.893, 5.75], [5.853, 1.203, 6.235], [0.282, 7.858, 7.392], [1.754, 5.787, 7.493], [6.083, 5.442, 6.692], [8.0, 7.542, 9.71], [5.398, 0.74, 10.69], [0.398, 6.431, 8.202], [9.341, 2.633, 6.174], [7.083, 5.12, 10.383], [3.782, 2.805, 10.151], [2.081, 8.043, 5.478], [0.166, 2.857, 7.076], [4.703, 9.292, 6.069], [3.03, 4.145, 9.682], [6.062, 10.117, 6.58], [10.09, 9.16, 5.169], [3.888, 1.776, 12.574], [6.029, 2.026, 8.696], [2.905, 6.07, 12.278], [9.2, 10.286, 5.945], [0.873, 9.405, 9.367], [1.496, 3.759, 9.288], [0.648, 9.602, 10.96], [9.614, 5.577, 7.607], [10.082, 0.3, 11.188], [4.719, 2.132, 11.262], [9.731, 2.348, 9.537], [6.267, 6.156, 8.135], [3.264, 5.29, 13.62], [4.55, 5.86, 6.226], [1.936, 9.577, 11.808], [10.116, 6.56, 5.238], [7.469, 5.895, 5.919], [5.995, 3.833, 6.696], [8.076, 2.392, 7.154], [6.338, 0.58, 9.369], [6.45, 8.483, 12.244], [9.087, 5.544, 6.03], [9.012, 1.369, 10.622], [3.85, 4.76, 8.397], [9.596, 5.781, 12.054], [3.091, 5.217, 10.91], [5.423, 7.148, 10.222], [0.107, 6.783, 11.345], [6.465, 2.39, 7.178], [8.242, 2.009, 11.804], [0.444, 6.437, 9.797], [9.035, 5.322, 13.527], [9.736, 1.549, 17.716], [8.181, 0.265, 18.517], [4.46, 0.575, 20.624], [7.952, 1.837, 22.202], [1.437, 6.718, 12.259], [0.851, 5.547, 18.375], [6.528, 2.67, 16.22], [6.198, 2.988, 22.631], [2.552, 1.76, 18.272], [4.744, 5.627, 14.934], [9.698, 4.422, 21.1], [8.187, 9.045, 17.539], [4.46, 5.824, 20.618], [9.705, 0.546, 22.577], [0.949, 0.58, 20.619], [4.454, 7.084, 22.2], [5.769, 5.892, 12.524], [1.507, 10.458, 14.5], [9.708, 8.237, 22.629], [7.956, 8.553, 20.816], [4.457, 8.551, 20.811], [6.159, 10.01, 18.936], [3.959, 5.041, 16.643], [4.453, 1.837, 22.202], [6.071, 4.222, 15.011], [4.29, 5.81, 18.499], [4.712, 7.668, 17.993], [4.334, 0.734, 18.446], [5.068, 7.552, 15.287], [0.95, 1.837, 22.201], [9.791, 6.514, 17.356], [0.949, 3.304, 20.81], [0.952, 7.088, 22.196], [4.456, 9.983, 16.855], [10.06, 9.246, 15.372], [9.895, 3.173, 16.072], [6.209, 0.546, 22.574], [4.452, 3.298, 20.808], [2.702, 5.795, 22.562], [9.705, 9.674, 21.103], [7.948, 5.83, 20.619], [2.701, 4.418, 21.097], [7.95, 3.303, 20.812], [0.944, 5.828, 20.616], [8.389, 2.093, 15.036], [2.723, 4.563, 18.986], [7.177, 6.836, 17.038], [8.86, 7.696, 16.011], [6.111, 4.891, 18.904], [2.702, 8.235, 22.628], [2.752, 9.789, 18.933], [6.184, 8.744, 17.055], [7.298, 9.098, 15.253], [6.203, 5.795, 22.576], [9.9, 9.879, 19.096], [6.202, 8.236, 22.633], [2.906, 8.585, 17.168], [6.208, 9.67, 21.105], [7.96, 0.579, 20.621], [0.91, 0.613, 18.446], [7.975, 5.436, 18.282], [6.201, 4.422, 21.102], [7.166, 0.841, 16.906], [9.7, 2.988, 22.629], [2.702, 0.545, 22.57], [7.954, 7.084, 22.204], [2.701, 2.986, 22.628], [2.278, 6.962, 18.103], [1.931, 8.326, 15.332], [0.955, 8.554, 20.806], [9.699, 5.796, 22.572], [2.706, 9.67, 21.103], [8.114, 8.901, 11.003], [3.114, 1.685, 15.013], [5.791, 1.632, 14.452], [4.972, 2.393, 17.474], [1.303, 9.931, 16.871], [2.631, 9.075, 13.49], [5.838, 8.914, 14.064], [10.078, 8.336, 11.397], [7.379, 2.464, 13.395], [2.888, 3.372, 17.216], [9.668, 4.602, 19.066], [0.987, 9.462, 15.496], [1.801, 1.209, 14.979], [8.522, 0.164, 15.514], [0.982, 4.146, 17.004], [8.051, 3.86, 17.034], [9.916, 4.384, 14.467]]}, "run_times": ["melt and quench of 2 cells with the learned potential PET-MAD, 64 runs (161 atoms): 2,740 to 5,607 s each on 4 vCPUs (AMD EPYC, Intel Xeon).", "r²SCAN relaxation, 128 runs (161 atoms): 110 to 922 s each on 16 vCPUs (AMD EPYC, Intel Xeon).", "HSE06 single point, 4 runs (161 atoms): 529 to 701 s each on 16 vCPUs (AMD EPYC, Intel Xeon)."]}